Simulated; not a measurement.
{"formula": "CoTa2O6", "space_group": "P4_2/mnm", "property": "relaxed structure and ground state", "method": {"name": "r²SCAN+D3", "program": "dft", "in_general": "The crystal is relaxed with density functional theory in a plane-wave PAW code, using r²SCAN+D3, with spin. That is r²SCAN, a meta-GGA functional, with the D3(BJ) correction for dispersion forces. DFT starts from a learned potential's guess (PET-MAD or PET-OMat) where that lies near the starting structure, and from the starting structure too where the guess goes far. A few collinear magnetic orders are tried wherever a moment survives, and the relaxation keeps the starting symmetry unless such an order lowers it. All this is at 0 K, for perfectly ordered crystals, without zero-point energy, spin–orbit coupling or a Hubbard U. D3 adds an attraction between pairs of atoms, whose strength goes by their elements and their numbers of neighbours. It is used with Becke–Johnson damping and without its three-body term. D4 has one, but its pair terms differ too, since they depend on charges and have other fitted numbers. In the binding between layers, chains or molecules, that difference outweighed the triples in about half of 38 crystals that we compared. For some elements the pairs' strength can change abruptly with the number of neighbours, which put steps of up to 75 meV per atom in the energies of their measured crystals as we scaled the cells. Such steps turned up with Cr, Mn, Fe, Co, Ni, Ge, Mo, Tc, Ru, Pd, In, Sn, W, Re, Tl and Pb, though seldom with some of them."}, "notes": ["The dispersion term of r²SCAN+D3 can change abruptly with an atom's number of neighbours. As we scaled measured crystals' cells, this put steps of up to 15 meV per atom in the energies of some with Co. We didn't check this crystal or its elements' references for such a step. One could make its cell and energy wrong."], "structure": {"cell": {"a": 4.745, "c": 9.177}, "sites": [["Co", "2a", 0, 0, 0], ["Ta", "4e", 0, 0, 0.3313], ["O", "4f", 0.3112, 0.3112, 0], ["O", "8j", 0.2948, 0.2948, 0.3226]], "relaxed_in": "r²SCAN+D3", "starting_structure": "a measured one from the Crystallography Open Database", "before_relaxation": {"space_group": "P4_2/mnm", "cell": {"a": 4.736, "c": 9.171}, "sites": [["Co", "2a", 0, 0, 0], ["Ta", "4e", 0, 0, 0.3304], ["O", "4f", 0.3109, 0.3109, 0], ["O", "8j", 0.2967, 0.2967, 0.3255]]}}, "values": {"volume_Å3_per_atom": 11.48, "density_g_per_cm3": 8.31, "formation_energy_eV_per_atom": -2.703, "band_gap_eV": 1.74, "least_direct_gap_eV": 1.74, "magnetic_order": "antiferromagnetic", "net_spin_moment_μB_per_formula_unit": 0.0, "largest_atomic_spin_moment_μB": 2.58}, "measured": ["Measured at an unlisted temperature: a = 4.736 Å and c = 9.171 Å (Reimers et al., Journal of Solid State Chemistry 83, 20, 1989; COD 1530640). The relaxed volume is 0.5% larger. In the measured cell, the relaxed fractional coordinates put every atom within 0.03 Å of its measured place."], "notes_on_the_results": {"notes": ["Relaxed CoTa₂O₆: space group P4_2/mnm, 18 atoms in the primitive cell, 11.48 Å³ per atom, 8.31 g/cm³", "Neighbours: Co has 6 O (2 at 2.09 and 4 at 2.13 Å) [CoO₆ octahedron, angles 80 to 100°]. Ta has 6 O (2 at 1.97, 2 at 1.98 and 2 at 2.00 Å) [TaO₆ octahedron, angles 79 to 96°]. O1 has 2 Ta at 2.00 Å and 1 Co at 2.09 Å. O2 has 2 Ta at 1.97 and 1.98 Å and 1 Co at 2.13 Å. The shortest Co–Ta distance is 3.04 Å and Ta–Ta 3.10 Å.", "Formation energy: −2.703 eV per atom, from ferromagnetic fcc Co (space group Fm-3m; r²SCAN+D3 puts this form 24 meV per atom lower than hcp Co), bcc Ta (space group Im-3m) and O₂ molecules.", "Magnetism: antiferromagnetic, with no net moment. Spins are opposed in half of the Co–Co pairs at 4.74 Å and in half at 5.68 Å. The spins form (100) layers 2.4 Å apart, two up and two down. The moments within atomic spheres, whose radii are about 0.4 of each atom's shortest bond and so grow with it, are Co ±2.58, O2 ±0.03 μB.", "This is the lowest state found from six collinear starts. On the structure relaxed from parallel spins, rougher runs with fewer k-points give the states these energies in meV per Co, by the share of Co–Co pairs that are opposed: this order (half at 4.74 Å and half at 5.68 Å), −4.1; parallel, 0; all at 4.74 Å and half at 5.68 Å, +0.5; none at 4.74 Å and half at 5.68 Å, +0.8. With the full k-points, and relaxed only where that promised a gain, this state lies 4.1 meV per Co below parallel spins. This order promised next to none, so its structure is the one to which the parallel start relaxed. The list leaves out further states, from +1.5 up.", "Band gap (r²SCAN+D3): 1.74 eV, direct. That is in the zone of the magnetic cell, which is twice as large as the crystal's primitive cell and folds its bands."]}, "run_times": {"this_calculation": ["r²SCAN+D3 single point, 8 runs: from 6 s (18 atoms, 36 k-points, light settings) to 20 s (36 atoms, 18 k-points, spin-polarised, light settings) on 4 vCPUs (AMD EPYC), summing to 83 s.", "r²SCAN+D3 single point, 4 runs (36 atoms, spin-polarised): from 9 s (3×3×3 k-mesh, light settings) to 40 s (96 k-points) on 16 vCPUs (Intel Xeon), summing to 84 s.", "r²SCAN+D3 relaxation (18 atoms, 75 k-points, spin-polarised, 7 steps): 18 s on 16 vCPUs (Intel Xeon).", "r²SCAN+D3 single point with band energies, 3 runs (36 atoms, 96 k-points, spin-polarised): from 32 s (bands at 7 k-points) to 92 s (bands at 55 k-points) on 16 vCPUs, summing to 2.9 min.", "s-dftd3, D3 dispersion energies at several volumes (18 atoms): 1 s on 4 vCPUs (AMD EPYC).", "Together these used 79 vCPU-minutes."]}}